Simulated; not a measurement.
{"formula": "Cu3AgAu4", "space_group": "Pmma", "property": "band gap", "method": {"name": "HSE06, without phonons or spin–orbit coupling", "program": "dft", "known_error": "In our tests HSE06 closed several narrow gaps, of up to 0.3 eV, and an optical one of 0.75 eV. A zero can also be false where the real crystal has a lower symmetry."}, "values": {"band_gap_eV": 0.0, "band_gap_with_spin_orbit_eV": null}, "structure": {"cell": {"a": 9.146, "b": 5.708, "c": 4.696}, "sites": [["Cu", "2a", 0, 0, 0], ["Cu", "2e", 0.25, 0, 0.3696], ["Cu", "2f", 0.25, 0.5, 0.3803], ["Ag", "2b", 0, 0.5, 0], ["Au", "4h", 0, 0.2426, 0.5], ["Au", "4k", 0.25, 0.243, 0.8793]], "relaxed_in": "r²SCAN", "starting_structure": "a calculated one from the Alexandria database"}, "ground_state": {"method": "r²SCAN", "program": "dft", "energy_above_hull_meV_per_atom": 39, "band_gap_eV": 0.0, "band_gap_with_spin_orbit_eV": 0.0, "magnetic_order": "none"}, "notes_on_the_results": {"notes": ["HSE06 with spin–orbit coupling wasn't run, since so plain a metal would have no gap with it either."]}, "run_times": {"this_property": ["HSE06 single point with band energies (16 atoms, 64 k-points, bands at 4 k-points): 89 s on 16 vCPUs (Intel Xeon)."]}}